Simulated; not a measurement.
{"formula": "Li23Sr6", "space_group": "Fm-3m", "property": "optical response and colour of a metal", "method": {"name": "r²SCAN", "program": "dft", "known_error": "In our tests on 21 metals, its reflectance near 633 nm missed the measured one by 4 percentage points in the median, but by 19 to 28 in copper, TiN and AuAl₂, and in an earlier test by 38 in VN."}, "notes": ["The spectrum is that of independent particles, without local fields or spin–orbit coupling. The free electrons' damping isn't calculated, but taken as 0.1 eV. The transitions between bands are smeared by 0.1 eV, and their lifetimes, which would smooth peaks and dips, are left out.", "A reflectance is a flat surface's at normal incidence, and the colour is that of its mirror reflection in daylight. They and ε are means over polarisations. The film is free-standing and has that mean ε, and the sunlight is AM1.5G. The sphere is far smaller than the wavelength, and a value for a range is a mean over photon energy.", "The lowest plasmon is taken as the first energy at which ε₁ rises through zero with an ε₂ under 2, or under 5 if that zero is sharp. The strongest peak of energy loss can lie far higher."], "structure": {"cell": {"a": 14.932}, "sites": [["Li", "4a", 0, 0, 0], ["Li", "24d", 0, 0.25, 0.25], ["Li", "32f", 0.1213, 0.1213, 0.1213], ["Li", "32f", 0.3226, 0.3226, 0.3226], ["Sr", "24e", 0.2941, 0, 0]], "relaxed_in": "r²SCAN", "starting_structure": "a measured one from the Crystallography Open Database"}, "values": {"unscreened_plasma_energy_of_free_electrons_eV": 3.87, "lowest_plasmon_eV": 5.74, "interband_onset_eV": null, "reflectance_percent": {"450 nm": 82, "550 nm": 83, "633 nm": 89, "650 nm": 90}, "permittivity_at_633_nm": {"ε1": -8.8, "ε2": 1.7}, "interband_ε2": {"0.5 eV": 46, "0.75 eV": 15, "1 eV": 6.3, "1.25 eV": 3.4, "1.5 eV": 2.5, "2 eV": 1.5, "3 eV": 0.72, "5 eV": 0.6}, "plasmonic_quality_−ε1/ε2_at_633_nm": 5.1, "colour_CIELAB": {"L*": 94, "a*": 3, "b*": 1, "C*": 3}, "sunlight_absorbed_by_an_opaque_piece_percent": 11, "daylight_through_a_10_nm_film_percent": 71, "absorption_of_a_small_sphere_in_water_um2_per_um3": {"400 to 700 nm": 121, "700 to 1350 nm": 2.1}, "mean_interband_ε2_from_800_to_2500_nm": 11}, "ground_state": {"method": "r²SCAN", "program": "dft", "energy_above_hull_meV_per_atom": 0, "magnetic_order": "none"}, "notes_on_the_results": {"notes": ["With the transitions between bands, the lowest plasmon lies at 5.74 eV, where the mean ε₁ rises through zero and ε₂, with the free electrons' part, is 0.59.", "Up to 8 eV, the mean ε₂ of the transitions between bands has local peaks of 0.75 at 4.2 eV and 0.74 at 6.4 eV. It is already over 1 at 0.3 eV, the lowest energy that is looked at, so no onset is given. But it falls under 1 higher up. Counting only energies below 5 eV, it stays there longest from 2.80 eV, and that stretch lasts up to 22 eV, as far as is looked. A clear window, in which it stays under 1 just above the plasmon, is looked for only where the plasmon lies under 5 eV.", "Between 0.5 and 5 eV, a small sphere of it in water absorbs with its most prominent peak at 3.04 eV, where its cross-section for each volume is 434 μm² per μm³ and ε is −3.4 + 0.72i. The sphere's plasmon needs ε₁ near −3.5 and a small ε₂."]}, "run_times": {"this_property": ["r²SCAN single point with independent-particle optics (29 atoms, 4×4×4 k-mesh, 255 empty bands): 6.2 min on 16 vCPUs (AMD EPYC)."]}}